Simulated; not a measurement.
{"formula": "PbHfCl6", "space_group": "P-31c", "property": "relaxed structure and formation energy", "method": {"name": "r²SCAN+rVV10", "program": "dft", "known_error": "On layered crystals in our tests, it missed measured formation enthalpies by 0.08 eV per atom and volumes by 1.9% on average. Its competing phases and elements may have used any of our builds. Put on one zero, their energies agreed within 0.13 meV per atom in nine of ten, but about one magnetic run in fifty ended in another state."}, "notes": ["A learned potential took the relaxation's first steps, and DFT finished it. No distortion of lower symmetry was looked for, except any that an order of spins or orbitals brings, so the crystal may be unstable against one.", "The values with spin–orbit coupling rest on a further run, with no atom moved. All the others leave it out. In our tests on four compounds of Pb, formation energies lay 0.12 eV per atom below measured enthalpies on average without the coupling, and 0.03 below with it.", "The hull is built from a list of measured and predicted phases of these elements, in the same method. Most of those were relaxed by a learned potential and then loosely by DFT, which in a few left the potential's cell as it was.", "In our tests the cohesive energies of 22 transition metals missed by 0.4 eV per atom on average, and a compound carries its elements' errors in proportion.", "Without spin–orbit coupling, which lowers free atoms of Tl, Pb, Bi and Po, the cohesive energy is too high.", "Through its 6 Cl, Pb shares edges with 3 Hf. Through its 6 Cl, Hf shares edges with 3 Pb.", "The formation energy is relative to fcc Pb, hcp Hf and Cl₂ molecules.", "Our list of phases has no other structure of this formula, so none was compared.", "The gap of a halide in r²SCAN+rVV10 is typically 25 to 35% too narrow, by our tests.", "With spin–orbit coupling a gap in r²SCAN+rVV10 is usually too narrow, so it needn't be nearer the real one than the gap without."], "values": {"formation_energy_eV_per_atom": -1.889, "energy_above_hull_meV_per_atom": 15, "cohesive_energy_eV_per_atom": 4.1, "band_gap_eV": 4.18, "gap_is_direct": false, "least_direct_gap_eV": 4.21, "density_g_per_cm3": 4.14, "volume_Å3_per_atom": 30.01, "magnetic_order": "none", "formation_energy_with_spin_orbit_eV_per_atom": -1.848, "band_gap_with_spin_orbit_eV": 3.86, "least_direct_gap_with_spin_orbit_eV": 3.89, "dimensions_of_bonding": 2, "is_polar": false, "nearest_neighbours_Å": {"Hf–Cl": 2.46, "Pb–Cl": 2.87}, "neighbours": {"Pb": "6 Cl at 2.87 Å [PbCl₆ octahedron, angles 75 to 97°]", "Hf": "6 Cl at 2.46 Å [HfCl₆ octahedron]", "Cl": "1 Hf at 2.46 Å and 1 Pb at 2.87 Å (Hf–Cl–Pb 97°)"}, "lowest_mixture_of_other_formulas": [{"formula": "HfCl4", "space_group": "P2/c", "share_of_atoms": 0.625, "formation_energy_eV_per_atom": -2.168, "structure_is_from": "the Materials Project"}, {"formula": "PbCl2", "space_group": "Pnma", "share_of_atoms": 0.375, "formation_energy_eV_per_atom": -1.464, "structure_is_from": "the Materials Project"}], "energy_above_that_mixture_meV_per_atom": 15}, "structure": {"cell": {"a": 6.953, "c": 11.469}, "sites": [["Pb", "2a", 0, 0, 0.25], ["Hf", "2c", "1/3", "2/3", 0.25], ["Cl", "12i", 0.0456, 0.3787, 0.1255]], "relaxed_in": "r²SCAN+rVV10", "before_relaxation": {"source": "a guess, made by putting other elements into another crystal's structure, and relaxing or resizing it with learned potentials", "space_group": "P-31c", "cell": {"a": 7.037, "c": 12.139}, "sites": [["Pb", "2a", 0, 0, 0.25], ["Hf", "2c", "1/3", "2/3", 0.25], ["Cl", "12i", 0.0529, 0.3793, 0.1315]]}}, "notes_on_the_results": {"notes": ["The strongest bonds, judged by their lengths, form layers, and the shortest contact between those is Cl–Cl at 3.55 Å.", "No moments survive from a start with parallel spins.", "The band gap is indirect, from a point near k = (0.67, −0.33, 0.37) to a point near k = (0.17, 0.17, 0.39). The least direct gap lies at a point near k = (0.17, 0.17, 0.33). Here k is in the reciprocal axes of the conventional cell."]}, "run_times": {"relaxation_and_ground_state": ["The learned potential PET-MAD, first guess at the structure, which DFT may not use (16 atoms): 10 s on 4 vCPUs (AMD EPYC).", "r²SCAN+rVV10 single point, 2 runs (16 atoms): 17 s (18 k-points) and 39 s (32 k-points, spin-polarised) on 4 vCPUs (Intel Xeon).", "r²SCAN+rVV10 relaxation, 2 runs (16 atoms): 6 s (81 k-points, 2 steps) and 7 s (32 k-points, 7 steps) on 16 vCPUs (AMD EPYC).", "r²SCAN+rVV10 single point with band energies, 2 runs (16 atoms, 32 k-points): 5 s (bands at 26 k-points) and 7 s (bands at 37 k-points) on 16 vCPUs (AMD EPYC).", "r²SCAN+rVV10+SOC single point with band energies, 2 runs (16 atoms, 18 k-points): 8 s (with a search for the band edges over many further k-points) and 9 s (bands at 12 k-points) on 16 vCPUs (AMD EPYC).", "Together these used 16 vCPU-minutes."]}}